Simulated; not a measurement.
{"formula": "K2RhF6", "space_group": "P-3m1", "property": "dielectric response", "method": {"name": "r²SCAN finite displacements for the vibrations and the Born charges, by forces and Berry phases, and HSE06 perturbation theory for the electronic permittivity, at 0 K, in its magnetic order", "program": "dft", "known_error": "In our tests of this method on magnetic insulators in which HSE06 gave a value, most of them with a U, the electronic permittivity was typically 5% from the measured one (12 crystals, whose mean errors reached 10%), and the static one typically 7% (15, many measured at room temperature, whose mean errors reached 21%), but no tested crystal had a moment on a 4d or 5d metal."}, "notes": ["Perturbation theory here doesn't take r²SCAN with spin, so the electronic permittivity is HSE06's, on the same structure.", "The indices and the reflectance, at normal incidence, hold well below the gap and above the vibrations, and the polarisability is by Clausius and Mossotti's relation. A single permittivity is a mean over directions, and the single index and the reflectance follow from the mean electronic permittivity. The principal indices are listed lowest first, and the birefringence is their spread.", "Tensors have x along a and y in the plane of a and b, and a Born tensor is that of the atom at its site's listed position, with a row for each direction of the field.", "The listed frequencies are harmonic, at Γ and transverse, with each degenerate set given once. Stability away from Γ wasn't calculated.", "The remaining notes are on the crystal's structure and ground state.", "r²SCAN can choose the wrong magnetic order, or give one to a crystal that really has none."], "caution": "Some of these results are doubtful; see the notes after them.", "structure": {"cell": {"a": 5.716, "c": 4.61}, "sites": [["K", "2d", "1/3", "2/3", 0.286], ["Rh", "1a", 0, 0, 0], ["F", "6i", 0.1618, 0.8382, 0.7707]], "relaxed_in": "r²SCAN", "starting_structure": "a calculated one from the Materials Project"}, "values": {"static_permittivity": 6.37, "electronic_permittivity": 2.35, "ionic_permittivity": 4.02, "refractive_index": 1.53, "principal_refractive_indices": [1.513, 1.543, 1.543], "birefringence": 0.03, "reflectance_below_the_gap": 0.044, "electronic_polarisability_Å3_per_formula_unit": 9.66, "static_permittivity_tensor": [[6.29, 0, 0], [0, 6.29, 0], [0, 0, 6.54]], "electronic_permittivity_tensor": [[2.38, 0, 0], [0, 2.38, 0], [0, 0, 2.29]], "born_charges_e": [{"site": "K", "mean": 1.27, "tensor": [[1.3, 0, 0], [0, 1.3, 0], [0, 0, 1.21]]}, {"site": "Rh", "mean": 3.14, "tensor": [[3.2, 0, 0], [0, 3.2, 0], [0, 0, 3.03]]}, {"site": "F", "mean": -0.95, "tensor": [[-1.19, 0.39, 0.41], [0.39, -0.74, -0.23], [0.45, -0.26, -0.91]]}], "infrared_active_frequencies_cm-1": [101, 122, 221, 250, 289, 579, 583], "permittivity_that_each_adds": [1.2, 2.22, 0.02, 0.07, 0.05, 0.14, 0.32], "other_optical_frequencies_cm-1": [68, 68, 107, 123, 233, 246, 261, 341, 586], "highest_polar_longitudinal_frequency_cm-1": 642}, "ground_state": {"method": "r²SCAN", "program": "dft", "energy_above_hull_meV_per_atom": 0, "magnetic_order": "antiferromagnetic"}, "notes_on_the_results": {"notes": ["Of the 4.02 that the ions add to the mean permittivity, 2.22 comes from the vibration at 122 cm⁻¹ (kinetic energy 73% K, 15% F and 12% Rh) and 1.20 from that at 101 cm⁻¹ (73% K, 14% Rh and 13% F). The polar vibrations' mean frequency, weighted by what each adds and taken over inverse squares, is 122 cm⁻¹.", "The lowest optical vibration's kinetic energy is 100% F, and the highest one's 100% F.", "Where the gap without exact exchange is narrow or closed, as it is here, HSE06's electronic permittivity can be far off.", "The structure's symmetry forbids piezoelectricity.", "For comparison, the crystal was relaxed again and calculated wholly in PBEsol, with a U of 3.5 eV on Rh. Its volume there is 1.4% larger. Its gap on the k-mesh is then 1.10 eV. That gives a mean electronic permittivity of 2.55 and a static one of 8.14, with the lowest vibration at 51 cm⁻¹. That relaxation, and any run in PBEsol with phonons or Berry phases, count in this record's times, but not in its values.", "The remaining notes are on the crystal's structure and ground state.", "Learned potentials relaxed some other structures of this formula and put them higher, and DFT didn't calculate them, so one may still be lower.", "Without a U, the gap in r²SCAN of a compound with moments on an open d shell can be several times too narrow.", "The ground state leaves out spin–orbit coupling, which is strong on Rh, and can change or remove the moments, and with them the order and any gap."]}, "run_times": {"this_property": ["r²SCAN finite-difference Γ-point phonons with their ground state (18 atoms, 196 k-points, spin-polarised): 3.8 min on 16 vCPUs (AMD EPYC).", "r²SCAN single point with Berry-phase polarisation, 8 runs (18 atoms, 196 k-points, spin-polarised): 9 to 52 s each on 16 vCPUs (AMD EPYC), summing to 4.3 min.", "HSE06 single point (18 atoms, 36 k-points, spin-polarised): 21 s on 16 vCPUs (AMD EPYC).", "HSE06 DFPT permittivity and Born charges with their ground state (18 atoms, 36 k-points, further k-points of its own for the field's response, spin-polarised): 3.0 min on 32 vCPUs (AMD EPYC).", "PBEsol+U single point, 5 runs (18 atoms, spin-polarised): from 6 s (36 k-points, light settings) to 18 s (196 k-points) on 4 vCPUs (AMD EPYC), summing to 51 s.", "PBEsol+U search for the lowest filling of the orbitals, 2 runs (18 atoms, 18 k-points, spin-polarised, light settings): 4 to 34 s each on 4 vCPUs (AMD EPYC).", "PBEsol+U relaxation (18 atoms, 48 k-points, spin-polarised, 6 steps): 17 s on 4 vCPUs (AMD EPYC).", "PBEsol+U single point with band energies, 3 runs (18 atoms, 196 k-points, spin-polarised): from 10 s (bands at 11 k-points) to 13 s (bands at 52 k-points) on 16 vCPUs (AMD EPYC), summing to 35 s.", "PBEsol+U DFPT Γ-point phonons, permittivity and Born charges with their ground state (18 atoms, 144 k-points, further k-points of its own for the field's response, spin-polarised): 1.7 min on 16 vCPUs (AMD EPYC).", "Together these used 4.6 vCPU-hours."]}}